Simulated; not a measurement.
{"formula": "Ba2PdO2F2", "space_group": "I4/mmm", "property": "a calculation that gave no result", "of": {"calculation": "the spins' linear response", "settings": {"transition": "Curie", "functional": "r2SCAN"}}, "method": {"name": "the spins' linear response, for the crystal as relaxed in r²SCAN", "program": "dft"}, "notes": ["The remaining notes are on the crystal's structure and ground state.", "Without a U, r²SCAN can turn an insulating oxide or halide with moments into a metal.", "r²SCAN can give a metal moments that are too large, or that the real one lacks, and can choose the wrong order."], "structure": {"cell": {"a": 4.158, "c": 14.031}, "sites": [["Ba", "4e", 0, 0, 0.3653], ["Pd", "2a", 0, 0, 0], ["O", "4c", 0, 0.5, 0], ["F", "4d", 0, 0.5, 0.25]], "relaxed_in": "r²SCAN", "starting_structure": "a measured one from the Crystallography Open Database"}, "ground_state": {"method": "r²SCAN", "program": "dft", "energy_above_hull_meV_per_atom": 57, "magnetic_order": "ferromagnetic", "kind_of_order_is_decided_in_this_method": false}, "notes_on_the_results": {"notes": ["The calculation in r²SCAN gave no ordering temperature. In this calculation the moments die, so there is nothing to couple."]}, "run_times": {"this_calculation": ["r²SCAN single point (7 atoms, 147 k-points, spin-polarised, light settings): 13 s on 4 vCPUs (Intel Xeon)."]}}